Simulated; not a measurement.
{"material": "amorphous SiO₂/largely crystalline HfO₂ with an oxide layer of 75% W and 25% Pb", "family": "dipole layers between amorphous silica and largely crystalline hafnia", "design": {"dopant": "Pb", "codopant": "W", "share": 75}, "added_cations_1e14_per_cm2": {"Pb": 1.81, "W": 5.44}, "method": "Learned potentials made this structure. NEP89 quenched the two films, and PET-MAD relaxed them, and then, with every mass set to 25 u, melted the middle of the stack at 5000 K, held it at 3200 K for 4.5 ps, cooled it to 1400 K in 9 ps and then to 100 K, and relaxed it. r²SCAN at 500 eV (PAW, Γ point, dipole correction) then relaxed it for up to 12 steps, towards 0.12 eV/Å. Atoms tagged 0 stayed where the potentials put them, and those tagged 2 moved as one body. The undoped stacks' and crystalline oxides' values were calculated beforehand in the DFT code, with the same PAW files. A threshold shift is the vacuum step of a blank, which is the same stack with a layer of HfO₂, less this stack's.", "check_against_measurements": "This method missed its check: for six elements, differences between mean shifts were 0.32 V off, where 0.25 was allowed and predicting no change gives 0.44. That supports a large change's direction, and not its size. The other quantities are unchecked. No measured shift was compared for Pb. No measured shift was compared for W.", "limits": "There is no silicon channel, gate metal or fixed charge, and the layer was put at the interface by hand. The potentials have no explicit long-range electrostatics. PET-MAD's energies favour large dipoles more than r²SCAN's do, so it probably exaggerates differences between layers. The slab's free faces can set its gap. The melt's height is fixed by an assumed volume for each oxide, which the added thickness mostly repeats.", "note": "This is one small glass. Its step scatters from glass to glass by 0.6 to 1.2 V, depending on the layer, so only the mean of many is a prediction. A state's shares are as the DFT code divides it among the atoms, and another division would give other shares.", "zero_of_the_shifts": "The blank only adds HfO₂ to HfO₂, which should shift nothing, yet its vacuum step lies 0.26 ± 0.05 V from that of the stack with no layer, for an unknown cause. So the zero of these shifts is unsure by about that much, and those from the blank were mostly more negative than the measured ones.", "threshold_shift_of_all_cells_V": {"mean": -0.523, "standard_error": 0.065, "cells": 128, "mean_from_the_stack_with_no_layer": -0.258}, "r2SCAN": {"vacuum_step_hafnia_less_silica_eV": -1.005, "slab_gap_eV": 2.392, "highest_filled_state_shares": {"O": 0.93, "Si": 0.0, "Hf": 0.05, "W": 0.01, "Pb": 0.01}, "lowest_empty_state_shares": {"O": 0.38, "Si": 0.02, "Hf": 0.01, "W": 0.6, "Pb": 0.0}, "threshold_shift_V": 0.089, "largest_force_left_eV_per_angstrom": 0.228, "dopants": {"Pb": {"effective_coordination_number": 3.54, "oxygen_bond_angstrom": 2.41, "share_of_its_oxygens_on_Si": 0.33, "share_of_its_oxygens_on_Hf": 0.17}, "W": {"effective_coordination_number": 4.42, "oxygen_bond_angstrom": 1.828, "share_of_its_oxygens_on_Si": 0.17, "share_of_its_oxygens_on_Hf": 0.38}}, "Si_O_Si_bridges": 45, "oxygens_on_one_Si": 6, "O_O_bonds": 0}, "structure_from_the_learned_potentials": {"cell_angstrom": [10.5, 10.5, 31.0], "elements": "O O O O O O O O O O Si O O Si O Si O Si Si Si O O Si O Si Si O O O O O O O O O Si Si Si Si O O O O Si Si Si Si O O O O O O Si O Si Si Si O Si Si O O O Si O O O O O O O O O Hf O O Hf O O O O Hf Hf O Hf Hf O O O O O O O Hf Hf Hf O O O Hf O O O O Hf O O O O O Hf Hf O O O O Hf O O O Hf Hf O O Hf Hf O O O Hf O Hf O O Hf Hf O Hf O Hf O O O W W O O O O W O O O Pb O O O O O O O O Pb W O O O O W W O", "tags": "1111110101100110011011001100011111101000000011001010110101000101010000002122121222221111211211111221122111122212122222112121221122222111112122111111111111111111111111111111", "positions_angstrom": [[1.981, 4.829, 10.994], [4.666, 6.843, 15.725], [9.428, 10.173, 10.993], [1.405, 0.206, 10.3], [10.043, 4.171, 10.654], [3.879, 9.681, 17.01], [4.453, 9.65, 6.98], [8.662, 0.784, 13.228], [8.537, 1.467, 6.532], [9.636, 8.612, 13.059], [3.332, 5.263, 11.777], [7.376, 3.233, 5.219], [0.946, 4.693, 7.22], [3.98, 3.525, 14.207], [5.964, 10.436, 10.728], [6.876, 3.673, 9.142], [5.668, 2.308, 6.744], [4.71, 0.972, 12.997], [1.054, 3.597, 10.575], [7.638, 4.477, 6.26], [7.527, 4.715, 10.186], [6.952, 2.124, 9.659], [7.037, 1.801, 6.004], [3.736, 7.984, 9.039], [1.768, 0.914, 11.73], [10.429, 10.285, 9.732], [4.227, 7.091, 6.632], [0.634, 2.072, 6.812], [2.06, 8.692, 7.114], [8.292, 6.22, 13.493], [3.898, 3.974, 12.632], [4.309, 5.674, 10.555], [6.178, 1.73, 12.741], [1.223, 2.434, 11.678], [7.291, 8.518, 12.321], [10.15, 5.696, 7.244], [8.55, 7.51, 12.486], [1.544, 3.213, 7.55], [5.978, 0.838, 9.391], [6.539, 0.26, 5.627], [0.088, 8.867, 8.946], [5.784, 6.479, 8.609], [7.687, 3.846, 7.758], [4.573, 2.698, 7.87], [5.921, 9.188, 11.776], [4.788, 7.003, 9.802], [0.469, 8.68, 7.364], [9.09, 5.178, 6.119], [5.298, 7.944, 11.0], [5.279, 3.87, 8.784], [5.152, 9.886, 13.057], [10.352, 9.984, 6.588], [3.374, 0.912, 12.021], [9.735, 10.196, 12.592], [9.738, 0.863, 8.719], [7.65, 2.068, 13.343], [5.798, 6.813, 7.002], [9.029, 5.355, 10.216], [4.536, 1.378, 8.825], [9.944, 0.983, 7.118], [3.575, 8.362, 7.45], [7.654, 2.76, 14.858], [6.461, 5.6, 6.173], [0.782, 0.176, 12.827], [6.073, 9.755, 6.843], [4.184, 1.882, 14.257], [9.519, 5.755, 8.737], [6.605, 8.215, 6.691], [3.15, 3.108, 7.209], [6.627, 10.364, 8.259], [1.504, 2.949, 9.137], [10.481, 7.232, 6.847], [4.599, 1.3, 23.964], [1.066, 10.373, 20.153], [1.097, 8.022, 25.354], [1.094, 9.276, 23.77], [6.045, 6.424, 18.011], [6.346, 5.437, 24.253], [3.16, 2.106, 18.335], [1.099, 6.55, 23.966], [6.345, 4.062, 25.724], [8.093, 9.278, 23.771], [9.846, 5.439, 24.254], [4.598, 2.77, 25.355], [3.352, 7.16, 18.602], [1.102, 3.784, 21.67], [9.949, 1.186, 20.522], [5.992, 4.032, 19.804], [8.096, 6.553, 23.963], [8.216, 3.523, 12.721], [3.971, 9.892, 19.821], [1.1, 4.024, 23.774], [7.87, 7.446, 20.694], [6.346, 9.935, 22.01], [2.596, 6.279, 20.231], [1.152, 8.952, 21.59], [2.718, 1.174, 20.371], [2.848, 1.622, 25.781], [2.846, 4.063, 25.732], [2.86, 7.81, 21.655], [7.973, 3.59, 21.638], [9.842, 1.624, 25.781], [2.848, 6.874, 25.781], [6.205, 5.307, 22.011], [1.042, 2.372, 20.063], [4.652, 3.655, 21.708], [9.79, 2.634, 21.903], [6.346, 9.314, 25.729], [8.097, 1.305, 23.955], [4.597, 6.552, 23.962], [9.93, 7.942, 21.97], [9.844, 0.188, 24.254], [4.495, 9.102, 21.65], [6.345, 6.871, 25.78], [9.846, 6.873, 25.78], [4.602, 9.277, 23.769], [4.594, 4.025, 23.772], [2.846, 0.188, 24.254], [5.26, 7.664, 20.394], [6.341, 2.672, 22.162], [1.096, 1.3, 23.97], [4.728, 8.525, 18.538], [4.598, 8.022, 25.353], [9.841, 10.457, 22.131], [2.847, 9.315, 25.722], [8.096, 2.772, 25.35], [6.559, 6.032, 20.108], [8.305, 4.986, 20.162], [8.097, 4.029, 23.768], [6.351, 1.621, 25.778], [8.096, 8.022, 25.355], [9.845, 4.065, 25.725], [6.349, 0.185, 24.253], [2.842, 5.158, 22.093], [2.861, 10.398, 22.092], [9.777, 6.416, 20.595], [8.2, 9.145, 21.66], [8.528, 10.187, 19.91], [1.096, 2.773, 25.358], [4.606, 4.282, 17.308], [2.847, 5.435, 24.258], [9.841, 9.315, 25.726], [9.885, 5.16, 22.197], [3.632, 4.401, 19.791], [5.606, 5.548, 16.373], [0.177, 7.233, 17.45], [5.241, 4.346, 14.864], [3.06, 6.498, 12.745], [9.006, 6.709, 11.135], [0.925, 5.112, 20.168], [4.67, 3.079, 18.778], [1.72, 0.962, 16.001], [8.161, 2.114, 19.91], [0.952, 7.581, 19.969], [1.424, 3.218, 16.755], [8.593, 0.866, 17.39], [1.04, 8.963, 17.417], [6.088, 2.006, 18.09], [2.261, 8.951, 14.798], [2.651, 3.962, 15.025], [7.382, 5.311, 15.821], [9.981, 7.273, 15.88], [4.651, 1.981, 20.34], [2.062, 6.445, 14.614], [8.338, 4.526, 14.354], [9.312, 6.861, 18.523], [6.452, 9.776, 18.365], [9.958, 4.392, 14.879], [1.239, 5.835, 17.374], [2.238, 9.814, 16.301], [7.444, 0.78, 18.641], [2.807, 2.576, 21.879]]}, "structure_after_r2SCAN": {"cell_angstrom": [10.5, 10.5, 31.0], "elements": "O O O O O O O O O O Si O O Si O Si O Si Si Si O O Si O Si Si O O O O O O O O O Si Si Si Si O O O O Si Si Si Si O O O O O O Si O Si Si Si O Si Si O O O Si O O O O O O O O O Hf O O Hf O O O O Hf Hf O Hf Hf O O O O O O O Hf Hf Hf O O O Hf O O O O Hf O O O O O Hf Hf O O O O Hf O O O Hf Hf O O Hf Hf O O O Hf O Hf O O Hf Hf O Hf O Hf O O O W W O O O O W O O O Pb O O O O O O O O Pb W O O O O W W O", "tags": "1111110101100110011011001100011111101000000011001010110101000101010000002122121222221111211211111221122111122212122222112121221122222111112122111111111111111111111111111111", "positions_angstrom": [[1.911, 4.83, 11.038], [4.671, 6.684, 15.985], [9.409, 10.137, 10.986], [1.382, 0.193, 10.288], [10.012, 4.126, 10.636], [3.828, 9.225, 16.933], [4.453, 9.65, 6.98], [8.62, 0.715, 13.217], [8.537, 1.467, 6.532], [9.619, 8.561, 13.05], [3.319, 5.194, 11.776], [7.376, 3.233, 5.219], [0.946, 4.693, 7.22], [3.857, 3.417, 14.084], [5.953, 10.392, 10.702], [6.876, 3.673, 9.142], [5.668, 2.308, 6.744], [4.67, 0.897, 12.961], [1.034, 3.575, 10.577], [7.638, 4.477, 6.26], [7.516, 4.724, 10.182], [6.952, 2.122, 9.662], [7.037, 1.801, 6.004], [3.736, 7.984, 9.039], [1.736, 0.88, 11.722], [10.409, 10.276, 9.729], [4.227, 7.091, 6.632], [0.634, 2.072, 6.812], [2.06, 8.692, 7.114], [8.259, 6.162, 13.473], [3.868, 3.813, 12.495], [4.238, 5.652, 10.523], [6.127, 1.653, 12.688], [1.2, 2.405, 11.674], [7.277, 8.479, 12.303], [10.15, 5.696, 7.244], [8.526, 7.469, 12.479], [1.544, 3.213, 7.55], [5.978, 0.838, 9.391], [6.539, 0.26, 5.627], [0.088, 8.867, 8.946], [5.784, 6.479, 8.609], [7.687, 3.846, 7.758], [4.573, 2.698, 7.87], [5.902, 9.143, 11.754], [4.763, 6.974, 9.792], [0.469, 8.68, 7.364], [9.09, 5.178, 6.119], [5.291, 7.884, 11.0], [5.279, 3.87, 8.784], [5.112, 9.816, 13.028], [10.352, 9.984, 6.588], [3.339, 0.845, 11.987], [9.709, 10.148, 12.587], [9.738, 0.863, 8.719], [7.588, 1.986, 13.306], [5.798, 6.813, 7.002], [9.027, 5.336, 10.207], [4.536, 1.378, 8.825], [9.944, 0.983, 7.118], [3.575, 8.362, 7.45], [7.538, 2.676, 14.807], [6.461, 5.6, 6.173], [0.754, 0.138, 12.819], [6.073, 9.755, 6.843], [4.14, 1.794, 14.219], [9.519, 5.755, 8.737], [6.605, 8.215, 6.691], [3.15, 3.108, 7.209], [6.627, 10.364, 8.259], [1.504, 2.949, 9.137], [10.481, 7.232, 6.847], [4.482, 0.635, 23.833], [0.992, 9.815, 20.027], [0.979, 7.356, 25.222], [0.977, 8.61, 23.639], [5.958, 5.918, 18.046], [6.228, 4.772, 24.122], [3.106, 1.806, 18.257], [0.982, 5.885, 23.834], [6.228, 3.397, 25.592], [7.976, 8.612, 23.639], [9.729, 4.773, 24.122], [4.481, 2.105, 25.224], [3.176, 6.603, 18.463], [0.98, 3.19, 21.522], [9.858, 0.572, 20.373], [6.215, 3.308, 19.441], [7.979, 5.888, 23.832], [8.157, 3.432, 12.677], [3.897, 9.31, 19.661], [0.982, 3.359, 23.642], [7.705, 6.813, 20.567], [6.241, 9.299, 21.865], [2.62, 5.706, 20.159], [1.026, 8.378, 21.44], [2.635, 0.62, 20.143], [2.731, 0.957, 25.65], [2.729, 3.398, 25.6], [2.704, 7.223, 21.552], [7.852, 2.951, 21.518], [9.724, 0.958, 25.649], [2.731, 6.208, 25.65], [6.105, 4.584, 21.905], [0.909, 1.8, 19.897], [4.509, 3.02, 21.607], [9.66, 2.0, 21.752], [6.228, 8.648, 25.598], [7.98, 0.64, 23.824], [4.479, 5.887, 23.831], [9.822, 7.313, 21.804], [9.727, -0.478, 24.123], [4.371, 8.523, 21.49], [6.228, 6.206, 25.649], [9.729, 6.208, 25.648], [4.485, 8.611, 23.637], [4.476, 3.36, 23.641], [2.729, -0.478, 24.122], [5.044, 7.003, 20.304], [6.23, 2.007, 21.967], [0.978, 0.635, 23.839], [4.616, 7.875, 18.336], [4.481, 7.356, 25.222], [9.728, 9.82, 21.985], [2.729, 8.649, 25.591], [7.979, 2.106, 25.218], [6.37, 5.377, 20.046], [8.198, 4.392, 20.112], [7.979, 3.364, 23.636], [6.234, 0.955, 25.647], [7.978, 7.357, 25.223], [9.728, 3.4, 25.594], [6.231, -0.48, 24.122], [2.704, 4.509, 22.002], [2.755, 9.809, 21.942], [9.676, 5.793, 20.445], [8.086, 8.5, 21.521], [8.505, 9.484, 19.738], [0.979, 2.108, 25.226], [4.64, 3.769, 17.193], [2.73, 4.77, 24.127], [9.724, 8.65, 25.594], [9.839, 4.53, 22.05], [4.027, 4.133, 19.848], [5.521, 5.22, 16.345], [0.207, 6.849, 17.525], [5.1, 4.278, 14.74], [3.113, 6.313, 12.88], [9.028, 6.677, 11.141], [0.942, 4.554, 20.021], [4.869, 2.448, 18.569], [1.737, 0.57, 15.968], [8.086, 1.4, 19.639], [0.822, 7.049, 19.737], [1.51, 2.889, 16.707], [8.523, 0.032, 17.136], [1.073, 8.654, 17.512], [5.997, 1.198, 17.823], [2.063, 8.44, 14.815], [2.508, 3.807, 14.869], [7.309, 5.149, 15.795], [9.923, 7.272, 16.047], [4.601, 1.448, 20.142], [1.455, 6.158, 14.272], [8.248, 4.443, 14.299], [9.319, 6.101, 18.388], [6.419, 9.018, 18.241], [9.854, 4.27, 14.831], [1.232, 5.53, 16.963], [2.171, 9.392, 16.272], [7.433, 0.002, 18.437], [2.695, 1.964, 21.671]]}, "run_times": ["melt and quench of 2 cells with the learned potential PET-MAD, 64 runs (172 atoms): 2,232 to 5,396 s each on 4 vCPUs (AMD EPYC, Intel Xeon).", "r²SCAN relaxation, 128 runs (172 atoms): 120 to 1,000 s each on 16 vCPUs (AMD EPYC, Intel Xeon).", "HSE06 single point, 4 runs (172 atoms): 479 to 562 s each on 16 vCPUs (AMD EPYC)."]}